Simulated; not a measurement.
{"formula": "ScRh7", "space_group": "Fm-3m", "property": "Bader charges", "method": {"name": "r²SCAN, with Bader's analysis of the density", "program": "our DFT code", "known_error": "In our tests on over 100 crystals, our DFT code's and VASP's mean charges of an element differed by 0.01 e in the median, and by about 0.3 e at most, in perchlorates, where our DFT code's match a calculation with all the electrons."}, "notes": ["Sites are numbered by element in the order of the structure's list, and are given only where an element's atoms differ by 0.05 e or more.", "A Bader charge is not an oxidation state: in a salt it's usually smaller, and in an alloy it also counts how the atoms share the space.", "Our own script averages the atoms' charges, and gives any maximum of the density on a bond between two like atoms of a non-metal or metalloid to those atoms.", "Electrons between the atoms, as in an electride, count as an atom's unless the density has a maximum there."], "structure": {"cell": {"a": 7.68}, "sites": [["Sc", "4a", 0, 0, 0], ["Rh", "4b", 0.5, 0.5, 0.5], ["Rh", "24d", 0, 0.25, 0.25]], "relaxed_in": "r²SCAN", "starting_structure": "a calculated one from the Alexandria database"}, "values": {"mean_charges_e": {"Sc": 1.59, "Rh": -0.23}, "charges_of_unlike_sites_e": {"Rh1": -0.04, "Rh2": -0.26}, "mean_basin_volumes_Å3": {"Sc": 8.9, "Rh": 14.9}}, "ground_state": {"method": "r²SCAN", "program": "our DFT code", "energy_above_hull_meV_per_atom": 0, "magnetic_order": "none"}, "run_times": {"this_property": ["Our DFT code, r²SCAN single point with Bader charges (8 atoms, 9×9×9 k-mesh): 11 s on 4 vCPUs (AMD EPYC)."]}}